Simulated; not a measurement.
{"series": "Conductors on both sides of 2 atomic planes of Co(0001)", "what_changes": "the conductor, and with it the match of the lattices", "about": "These values are gathered from the members' own records, and the series may have further members that aren't given here. A pair of members is compared in the methods that have both. The methods disagree on it if two put it in opposite orders, each by more than any stated margin, and it's otherwise too close to tell if one is within that margin. Signs are counted likewise. A percentage is null where the mean size is within the margin. Agreement between methods doesn't show that they're right.", "quantities": [{"quantity": "the specific resistance at 300 K, in fΩ m²", "methods_and_checks": ["Landauer transmission at zero bias between perfect leads, by plane-wave DFT, with every method on one structure. The value is 1/G − (1/G₁ + 1/G₂)/2, where G₁ and G₂ are the ballistic conductances of the two leads alone. This method missed its lab check. On sharp joins of 27 pairs of elemental metals, the main method differed from the resistances measured in cold, mostly sputtered multilayers by a factor of 1.8 on average, with 16 too high, and several off by over threefold. A magnet counted by a quarter of the sum of its two spins' resistances. Without the 4 pairs that mix most in those samples the mean factor was 1.6. Where two pairs' measurements differ by over 75%, it ordered them rightly 83% of the time. Through a layer of h-BN it was many orders of magnitude under the one measurement, whose transferred sheet may not have been in clean contact. We found no usable measurement for a conducting liner, a residue or a compound's join."], "members": [{"member": "Cu(111)"}, {"member": "Ir(111)"}, {"member": "Mo(110)"}, {"member": "Rh(111)"}, {"member": "Ru(0001)"}, {"member": "W(110)"}]}, {"quantity": "the work of adhesion (the least, where several interfaces were parted), in J/m²", "methods_and_checks": ["Plane-wave DFT, at 0 K, with the other methods as single points. Works of adhesion missed our lab check, on 12 similar pairs, nearly all with Cu. Clean cells at 0 K differed from the measurements, most of which were made hot, by 99% of their size on average (10 too high)."], "members": [{"member": "Cu(111)"}, {"member": "Ir(111)"}, {"member": "Mo(110)"}, {"member": "Rh(111)"}, {"member": "Ru(0001)"}, {"member": "W(110)"}]}]}